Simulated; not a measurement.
{"formula": "Ca3AgAl3Ge2", "space_group": "P-62m", "property": "optical response and colour of a metal", "method": {"name": "r²SCAN", "program": "dft", "known_error": "In our tests on 21 metals, its reflectance near 633 nm missed the measured one by 4 percentage points in the median, but by 19 to 28 in copper, TiN and AuAl₂, and in an earlier test by 38 in VN."}, "notes": ["The spectrum is that of independent particles, without local fields or spin–orbit coupling. The free electrons' damping isn't calculated, but taken as 0.1 eV. The transitions between bands are smeared by 0.1 eV, and their lifetimes, which would smooth peaks and dips, are left out.", "A reflectance is a flat surface's at normal incidence, and the colour is that of its mirror reflection in daylight. They and ε are means over polarisations. The film is free-standing and has that mean ε, and the sunlight is AM1.5G. The sphere is far smaller than the wavelength, and a value for a range is a mean over photon energy. The dip is the lowest clear local minimum from 390 to 750 nm, and its place is only rough.", "The lowest plasmon is taken as the first energy at which ε₁ rises through zero with an ε₂ under 2, or under 5 if that zero is sharp. The strongest peak of energy loss can lie far higher. Over 8 eV ε₁ often grazes zero, so the plasmon can be many eV wide, and another zero could have counted. Its energy hasn't been tested against measurement."], "values": {"unscreened_plasma_energy_of_free_electrons_eV": 2.66, "least_unscreened_plasma_energy_over_polarisations_eV": 2.58, "polarisation_of_plasmon_and_onset": "none, as they are those of the mean ε", "lowest_plasmon_eV": 13.91, "interband_onset_eV": null, "reflectance_percent": {"450 nm": 54, "550 nm": 61, "633 nm": 56, "650 nm": 53}, "permittivity_at_633_nm": {"ε1": 12, "ε2": 29}, "dip_in_reflectance": {"wavelength_nm": 700, "reflectance_percent": 49}, "interband_ε2": {"0.5 eV": 7.5, "0.75 eV": 10, "1 eV": 18, "1.25 eV": 38, "1.5 eV": 31, "2 eV": 31, "3 eV": 18, "5 eV": 5.6}, "colour_CIELAB": {"L*": 81, "a*": -4, "b*": 4, "C*": 6}, "sunlight_absorbed_by_an_opaque_piece_percent": 45, "daylight_through_a_10_nm_film_percent": 16, "width_of_hyperbolic_range_eV": 0.0, "absorption_of_a_small_sphere_in_water_um2_per_um3": {"400 to 700 nm": 13, "700 to 1350 nm": 3.7}, "mean_interband_ε2_from_800_to_2500_nm": 22}, "structure": {"cell": {"a": 7, "c": 4.448}, "sites": [["Ca", "3f", 0.4281, 0, 0], ["Ag", "1a", 0, 0, 0], ["Al", "3g", 0.7618, 0, 0.5], ["Ge", "2d", "1/3", "2/3", 0.5]], "relaxed_in": "r²SCAN", "starting_structure": "a calculated one from the Alexandria database"}, "ground_state": {"method": "r²SCAN", "program": "dft", "energy_above_hull_meV_per_atom": 0, "magnetic_order": "none"}, "notes_on_the_results": {"notes": ["The free electrons' plasma energy is 2.66 eV (2.7 across c and 2.6 along c). The mean ε₁ first rises through zero at 0.46 eV, but with an ε₂ of 14 that is too damped to count as a plasmon. The lowest zero that is sharp, or has little loss, is the plasmon at 13.91 eV.", "Up to 8 eV, the mean ε₂ of the transitions between bands has local peaks of 39 at 1.2 eV and 32 at 2.1 eV. It is already over 1 at 0.3 eV, the lowest energy that is looked at, so no onset is given. A clear window, in which it stays under 1 just above the plasmon, is looked for only where the plasmon lies under 5 eV.", "At 633 nm, depending on the polarisation, it reflects 58% across c and 51% along c, a contrast of 7 points.", "Between 0.5 and 5 eV, a small sphere of it in water absorbs with its most prominent peak at 1.68 eV, where its cross-section for each volume is 7.1 μm² per μm³ and ε is 3.3 + 16i for the polarisation that absorbs most. By 5 eV that cross-section has risen further, to 103. The sphere's plasmon needs ε₁ near −3.5 and a small ε₂.", "From 3.13 eV to 4.52 eV, ε₁ is negative for one polarisation and positive for another. But to count as hyperbolic it has to be larger in size than ε₂ in both, and no such range is 0.05 eV wide. Within that stretch it comes nearest at 3.68 eV, where ε is −9.3 + 9.8i across c and 4.0 + 7.9i along c."]}, "run_times": {"this_property": ["r²SCAN single point with independent-particle optics (9 atoms, 490 k-points, 114 bands, k·p interpolation between the k-points): 80 s on 4 vCPUs (AMD EPYC)."]}}